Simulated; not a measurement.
{"formula": "LiBiIn2O6", "space_group": "R3", "property": "band gap", "method": {"name": "HSE06, without phonons or spin–orbit coupling, but for the values that name the coupling", "program": "dft", "known_error": "In our tests on 31 oxides and halides of Zn, Cd, Ga, In, Ge, Sn or Sb, HSE06's gap was nearly always narrower than the measured one, by 0.55 eV on average."}, "notes": ["HSE06's band edges were sought on its k-mesh, at points where the ground state's bands lie at or near their edges, and where its own levels pointed to a narrower gap. So a place that symmetry doesn't fix is usually taken from those bands, and is only rough.", "The change that spin–orbit coupling makes to the gap is from HSE06 made self-consistent with it.", "Coordinates of k are in the reciprocal axes of the conventional cell."], "values": {"band_gap_eV": 2.44, "gap_type": "indirect", "valence_top_at": "near k = (0, 0, 0.43)", "conduction_bottom_at": "Γ", "least_direct_gap_eV": 2.47, "least_direct_gap_at": "Γ", "band_gap_with_spin_orbit_eV": 2.46, "least_direct_gap_with_spin_orbit_eV": 2.49}, "structure": {"cell": {"a": 5.458, "c": 14.663}, "sites": [["Li", "3a", 0, 0, 0], ["Bi", "3a", 0, 0, 0.4783], ["In", "3a", 0, 0, 0.2719], ["In", "3a", 0, 0, 0.7736], ["O", "9b", 0.0011, 0.7075, 0.3804], ["O", "9b", 0.0307, 0.3539, 0.5428]], "relaxed_in": "r²SCAN", "starting_structure": "a calculated one from the Alexandria database"}, "ground_state": {"method": "r²SCAN", "program": "dft", "energy_above_hull_meV_per_atom": 36, "band_gap_eV": 1.51, "band_gap_with_spin_orbit_eV": 1.53, "magnetic_order": "none"}, "notes_on_the_results": {"notes": ["At their nearest, the two edges' k-points lie 0.18 Å⁻¹ apart."]}, "run_times": {"this_property": ["HSE06 single point with band energies, 2 runs (10 atoms): 7 s (3×3×3 k-mesh, bands at 1 k-point) and 28 s (98 k-points, bands at 4 k-points) on 16 vCPUs.", "HSE06+SOC single point with band energies (10 atoms, 3×3×3 k-mesh, bands at 1 k-point): 78 s on 16 vCPUs (Intel Xeon).", "Together these used 30 vCPU-minutes."]}}